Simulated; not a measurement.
{"formula": "Zn2MoO4(TeO3)", "space_group": "P2_1", "property": "point defect", "of": {"defect": "O vacancy", "site": ["O", "2a", 0.2522, 0.9891, 0.0487]}, "method": {"name": "HSE06 supercell at one k-point, with the atoms held where r²SCAN left them after a search in PBEsol, and corrected for its size", "program": "VASP 6.6.1, with our DFT code for the band gap and the permittivities, and pydefect 0.10.1 for the correction", "known_error": "Seven anion vacancies' levels were 0.5 eV from measured ones on average."}, "notes": ["In such a compound of Mo, HSE06's gap may be too wide as well as too narrow, and the levels' depths err with it.", "The remaining notes are on the crystal's structure and ground state.", "In a wide-gap oxide of Ti, V, Nb, Ta, Mo or W, the gap in r²SCAN is typically 0 to 15% below the measured edge of absorption, by our tests."], "caution": "Some of these results are doubtful; see the notes after them.", "structure": {"cell": {"a": 5.163, "b": 8.43, "c": 7.267, "beta": 99.53}, "sites": [["Zn", "2a", 0.0233, 0, 0.2616], ["Zn", "2a", 0.4476, 0.176, 0.9859], ["Mo", "2a", 0.4227, 0.67, 0.4832], ["Te", "2a", 0.0141, 0.8886, 0.8574], ["O", "2a", 0.1882, 0.346, 0.954], ["O", "2a", 0.2057, 0.6972, 0.8689], ["O", "2a", 0.2212, 0.5204, 0.5522], ["O", "2a", 0.2454, 0.8484, 0.4473], ["O", "2a", 0.2522, 0.9891, 0.0487], ["O", "2a", 0.2872, 0.1935, 0.3453], ["O", "2a", 0.4966, 0.1096, 0.7337]], "relaxed_in": "r²SCAN", "starting_structure": "a measured one from the Crystallography Open Database"}, "values": {"host_band_gap_eV": 4.8, "stable_charges": [2, 0], "transition_levels": [{"charges": "+2/0", "above_valence_band_eV": 2.84, "below_conduction_band_eV": 1.96}]}, "ground_state": {"method": "r²SCAN", "program": "our DFT code", "energy_above_hull_meV_per_atom": 0, "magnetic_order": "none"}, "notes_on_the_results": {"notes": ["Charges from +2 to −2 were calculated, in a supercell of 66 atoms whose images lie 9.6 Å apart. There, at one mean-value k-point, away from Γ, VASP relaxed 16 defect structures with PBEsol, and then, with r²SCAN, the best at each charge that the defect held. A relaxation stops, often at its first step in the second functional, once it is predicted to gain under 4 meV more in the first or 8 meV in the second, and that gain is counted. One that runs out of steps may have up to 50 meV left. The size correction (after Kumagai and Oba) uses a static permittivity of 9.0 to 11.9 by axis. Of three sites it is on the one that is lowest at a charge of +2, by 0.68 and 0.72 eV in PBEsol. Its other charges were started only there, and on another site its levels may differ. Of the seven sites that O has, only three were calculated.", "VASP then ran HSE06 on five of the defect's structures and on the perfect cell, with the atoms held. Those are the states that were stable in r²SCAN or might become so, and the hybrid hasn't tested any other charge. The valence-band top is the perfect cell's highest level, moved by r²SCAN's step from its k-point to the true top, and the gap of 4.8 eV is HSE06's by our DFT code. These values leave out spin–orbit coupling, which hardly changes the ground state's gap.", "As the Fermi level rises through the gap, the defect's charge goes from +2 to 0. (+2/0) lies 2.84 eV above the valence-band top and 1.96 eV below the conduction-band bottom. It takes more than one electron at once (negative U), and there the charge +1 lies 0.19 eV higher. No negative state was found to be stable in the gap (though the crossing (0/−1) lies only 0.04 eV inside the conduction band).", "Counting from the valence-band top, the study from r²SCAN's energies, in the same gap, has (+2/0) at 2.70 eV.", "At a charge of +2, its nearest Te (at first 1.90 Å away) moves about 0.4 Å outwards, and its 2 nearest Zn (at first 1.97 to 2.10 Å away) move by 0.1 to 0.9 Å outwards. At a charge of 0, its nearest Te (at first 1.90 Å away) moves about 0.3 Å inwards, and its 2 nearest Zn (at first 1.97 to 2.10 Å away) move by up to 0.3 Å outwards and 0.3 Å inwards.", "At a charge of +2, HSE06 leaves a force of 1.0 eV/Å, net of any in the perfect cell, on an atom, so that state might gain up to some tenths of an eV by relaxing."]}, "run_times": {"this_property": ["Our DFT code, r²SCAN single point (22 atoms, 36 k-points): 15 s on 4 vCPUs (AMD EPYC).", "Our DFT code, HSE06 single point with band energies (22 atoms, 20 k-points, bands at 1 k-point): 78 s on 16 vCPUs (AMD EPYC).", "Our DFT code, r²SCAN single point with band energies (22 atoms, 72 k-points, bands at 4 k-points): 12 s on 16 vCPUs (AMD EPYC).", "Our DFT code, r²SCAN DFPT Γ-point phonons, permittivity and Born charges with their ground state (22 atoms, 36 k-points, further k-points of its own for the field's response): 92 s on 16 vCPUs (AMD EPYC).", "pydefect, finite-size charge corrections, 21 runs: 2 to 3 s each on 4 vCPUs, summing to 46 s.", "Its runs, timed or not, include those on the perfect crystal, and the semilocal search for the defect's structures."]}}